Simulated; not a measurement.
{"material": "amorphous Si₀.₉Ge₀.₁O₂ on InGaAs₂", "family": "amorphous insulators on silicon, germanium and other cubic channels", "design": {"channel": "InGaAs2", "host": "Si", "guest": "Ge", "share": 0.1, "nitrogen": 0}, "what": "one cell of amorphous Si₀.₉Ge₀.₁O₂", "formula": "Ge4O78Si35", "method": "Quenched from the melt with the learned potential PET-MAD, which also gave the vibrations, and relaxed with its cell in r²SCAN (our DFT code). The gap with vibrations is from one snapshot, so its difference from the gap at rest is noisy. A gap is at Γ. It passes over one filled level for every 20 anions, and up to as many empty ones that are spread over fewer than ten atoms. The optical permittivity is from r²SCAN in VASP.", "check_against_measurements": {"summary": "This method failed its check, against internal photoemission from one group on 12 channels and photoemission from seven groups on silicon. Between channels, a change in the insulator's conduction edge over the channel's valence edge was 0.68 eV off (root mean square), where 0.5 was allowed and predicting no change gives 0.70. A change of insulator was 0.69 eV off for electrons, against 0.64, and 0.87 for holes, against 0.92. Without silica, both were about twice as far off as predicting no change. Against internal photoemission, the conduction edges of insulators other than silica lay 0.5 eV too low on silicon, on average, and 0.5 eV too high on germanium. Barriers for holes were 0.7 eV too high on average, and Al₂O₃'s and HfO₂'s on silicon 0.9 to 2.3 eV too high. Nine of the alloy channels weren't compared, SiGe among them. The channel's gap, which the barrier for electrons subtracts, is unchecked, as are the density, the permittivity and the bonds.", "properties": {}}, "caveats": ["By our own rule, a cell is partly crystallised if its cations' strongest Bragg peak is over half a perfect crystal's. Glassy ones have 0.15 to 0.4 of it, and some lie between.", "The hybrid's gaps of these glasses can miss those of real films by about 2 eV either way. Silica's is 9.9 eV against a measured 8.9 (Afanas'ev and Stesmans, 2000)."], "quench_ps": 13.8, "partly_crystallised": false, "density_g_cm3": 2.464, "optical_permittivity_zz": 2.214, "gap_ev": {"r2scan": 5.217, "hse06": 6.432, "dielectric_dependent_pbe0": 9.408, "dielectric_dependent_pbe0_with_vibrations": 9.111}, "cations": {"Ge": {"anions_around": 4.25, "median_bond_angstrom": 1.749}, "Si": {"anions_around": 4.0, "median_bond_angstrom": 1.62}}, "largest_force_left_ev_angstrom": 0.041, "structure_from_learned_potential": {"lattice_angstrom": [[11.943, 0.0, 0.0], [0.0, 11.943, 0.0], [0.0, 0.0, 11.943]], "sites_fractional": [["O", 0.9895, 0.1196, 0.9274], ["O", 0.4052, 0.0283, 0.7231], ["O", 0.1659, 0.006, 0.9964], ["O", 0.9528, 0.4935, 0.2695], ["O", 0.8744, 0.5387, 0.6784], ["O", 0.6054, 0.1059, 0.292], ["O", 0.0761, 0.8162, 0.0639], ["Si", 0.3441, 0.3673, 0.8474], ["O", 0.6562, 0.345, 0.2615], ["O", 0.9749, 0.8874, 0.2814], ["O", 0.5439, 0.193, 0.6602], ["O", 0.3058, 0.7294, 0.4383], ["O", 0.5507, 0.1, 0.8634], ["O", 0.2716, 0.6489, 0.6382], ["Si", 0.2926, 0.6802, 0.0752], ["O", 0.3874, 0.6045, 0.023], ["Si", 0.336, 0.5274, 0.6439], ["Si", 0.318, 0.7585, 0.572], ["O", 0.8218, 0.6455, 0.3664], ["O", 0.4437, 0.8106, 0.6101], ["O", 0.0087, 0.0599, 0.1414], ["Si", 0.3695, 0.1171, 0.4631], ["O", 0.7828, 0.7926, 0.55], ["Si", 0.6571, 0.65, 0.0923], ["Si", 0.9172, 0.9882, 0.2107], ["O", 0.7077, 0.5414, 0.159], ["Si", 0.7773, 0.8698, 0.018], ["O", 0.9091, 0.9756, 0.5129], ["O", 0.7695, 0.1035, 0.8911], ["Si", 0.1724, 0.0547, 0.4247], ["Si", 0.1916, 0.3421, 0.0564], ["Si", 0.9855, 0.4884, 0.1376], ["O", 0.1491, 0.9232, 0.4182], ["O", 0.9104, 0.158, 0.7266], ["O", 0.4371, 0.0411, 0.1503], ["O", 0.2435, 0.1201, 0.522], ["Ge", 0.7177, 0.7057, 0.4518], ["O", 0.3019, 0.4474, 0.7461], ["O", 0.5947, 0.5984, 0.9816], ["O", 0.5724, 0.4004, 0.5855], ["Si", 0.0563, 0.8329, 0.3737], ["O", 0.8079, 0.5024, 0.8934], ["Si", 0.5878, 0.5297, 0.6193], ["O", 0.235, 0.3606, 0.9287], ["O", 0.8999, 0.4081, 0.0736], ["Ge", 0.3529, 0.9653, 0.2393], ["O", 0.8234, 0.448, 0.4672], ["O", 0.9943, 0.784, 0.4832], ["O", 0.4336, 0.8562, 0.2924], ["Si", 0.6525, 0.0622, 0.9427], ["Si", 0.2922, 0.4448, 0.4022], ["Si", 0.6461, 0.4167, 0.1487], ["Ge", 0.9108, 0.7808, 0.8195], ["O", 0.2087, 0.5445, 0.3669], ["O", 0.1368, 0.2181, 0.062], ["O", 0.1194, 0.7314, 0.3146], ["O", 0.6529, 0.2409, 0.4608], ["Si", 0.3897, 0.9387, 0.6221], ["O", 0.4513, 0.4305, 0.9042], ["O", 0.0198, 0.7021, 0.8797], ["Si", 0.9056, 0.849, 0.5628], ["Si", 0.3614, 0.3435, 0.2491], ["O", 0.0548, 0.1139, 0.4038], ["O", 0.4592, 0.2545, 0.2366], ["O", 0.5652, 0.7105, 0.1743], ["O", 0.2981, 0.6765, 0.2113], ["Si", 0.5619, 0.8167, 0.2585], ["Si", 0.7845, 0.5661, 0.7768], ["O", 0.3044, 0.3538, 0.1284], ["O", 0.7494, 0.7423, 0.0559], ["O", 0.4441, 0.2217, 0.4422], ["O", 0.8626, 0.2968, 0.8901], ["O", 0.615, 0.9202, 0.1898], ["Si", 0.8833, 0.1675, 0.8595], ["O", 0.2981, 0.0644, 0.3445], ["Si", 0.1888, 0.8924, 0.0663], ["O", 0.9556, 0.3474, 0.6204], ["Si", 0.0587, 0.6911, 0.01], ["O", 0.2567, 0.3249, 0.3437], ["O", 0.2199, 0.9311, 0.1942], ["Si", 0.8143, 0.3921, 0.9715], ["O", 0.6292, 0.11, 0.068], ["O", 0.8767, 0.8752, 0.9247], ["O", 0.864, 0.0665, 0.3099], ["O", 0.3128, 0.451, 0.5341], ["O", 0.5166, 0.4457, 0.1141], ["Si", 0.4863, 0.5167, 0.0021], ["O", 0.7926, 0.6992, 0.7993], ["O", 0.6676, 0.9275, 0.9605], ["Si", 0.8712, 0.2404, 0.6259], ["O", 0.6369, 0.6066, 0.5195], ["Si", 0.2383, 0.6711, 0.3336], ["O", 0.8266, 0.9404, 0.1236], ["O", 0.1063, 0.4324, 0.1113], ["O", 0.9771, 0.6145, 0.0858], ["O", 0.3851, 0.2422, 0.8065], ["O", 0.8743, 0.1844, 0.5036], ["O", 0.2626, 0.8816, 0.6091], ["Si", 0.5737, 0.0494, 0.175], ["Si", 0.4707, 0.1439, 0.7632], ["Si", 0.9145, 0.4664, 0.5716], ["Si", 0.8982, 0.5337, 0.386], ["O", 0.63, 0.7892, 0.3715], ["Ge", 0.5712, 0.2422, 0.3378], ["O", 0.4635, 0.57, 0.6508], ["O", 0.698, 0.36, 0.0337], ["O", 0.2954, 0.8126, 0.0335], ["O", 0.4037, 0.4556, 0.3205], ["O", 0.7445, 0.2798, 0.6531], ["O", 0.1796, 0.6317, 0.0182], ["Si", 0.9223, 0.0836, 0.4316], ["Si", 0.0742, 0.1031, 0.0306], ["O", 0.9949, 0.5408, 0.4876], ["O", 0.4315, 0.0074, 0.5111], ["Si", 0.6248, 0.2763, 0.5871], ["O", 0.9444, 0.8464, 0.6934], ["O", 0.6618, 0.5369, 0.7317]]}, "structure_after_r2scan": {"lattice_angstrom": [[12.184, -0.13, 0.123], [-0.13, 11.93, 0.026], [0.123, 0.026, 11.69]], "sites_fractional": [["O", 0.9886, 0.1111, 0.9222], ["O", 0.4098, 0.0224, 0.7266], ["O", 0.1685, 0.0056, 0.9887], ["O", 0.9608, 0.4998, 0.2711], ["O", 0.8676, 0.5484, 0.6801], ["O", 0.5938, 0.1037, 0.2977], ["O", 0.0841, 0.8134, 0.0602], ["Si", 0.3483, 0.3608, 0.8439], ["O", 0.6443, 0.347, 0.2663], ["O", 0.9733, 0.8866, 0.2852], ["O", 0.5517, 0.1889, 0.6663], ["O", 0.2974, 0.7271, 0.4367], ["O", 0.5533, 0.0925, 0.8687], ["O", 0.2786, 0.6448, 0.6433], ["Si", 0.2909, 0.6807, 0.065], ["O", 0.3854, 0.6013, 0.0221], ["Si", 0.3436, 0.5258, 0.6399], ["Si", 0.317, 0.7564, 0.5717], ["O", 0.8256, 0.6524, 0.3642], ["O", 0.4417, 0.81, 0.602], ["O", 0.0118, 0.0505, 0.1377], ["Si", 0.3658, 0.1191, 0.4637], ["O", 0.7801, 0.803, 0.5466], ["Si", 0.6492, 0.6501, 0.0955], ["Si", 0.9181, 0.9863, 0.2132], ["O", 0.6972, 0.5417, 0.1619], ["Si", 0.7761, 0.8688, 0.0259], ["O", 0.9109, 0.9861, 0.5177], ["O", 0.7707, 0.1017, 0.8862], ["Si", 0.1733, 0.0566, 0.424], ["Si", 0.1897, 0.3374, 0.0516], ["Si", 0.9901, 0.4877, 0.136], ["O", 0.1483, 0.9251, 0.418], ["O", 0.9134, 0.1637, 0.7234], ["O", 0.4407, 0.0361, 0.1451], ["O", 0.242, 0.1197, 0.5245], ["Ge", 0.7203, 0.7087, 0.4508], ["O", 0.3108, 0.4352, 0.7365], ["O", 0.5908, 0.6007, 0.9804], ["O", 0.5783, 0.3982, 0.5927], ["Si", 0.0545, 0.8344, 0.3768], ["O", 0.8077, 0.4978, 0.8966], ["Si", 0.5918, 0.5286, 0.6237], ["O", 0.2366, 0.3564, 0.922], ["O", 0.8975, 0.4094, 0.0816], ["Ge", 0.3546, 0.9629, 0.2385], ["O", 0.8282, 0.4533, 0.4673], ["O", 0.9907, 0.7911, 0.4909], ["O", 0.4309, 0.8553, 0.2972], ["Si", 0.6566, 0.0587, 0.9437], ["Si", 0.2896, 0.4471, 0.393], ["Si", 0.6391, 0.4159, 0.1493], ["Ge", 0.9077, 0.7822, 0.8249], ["O", 0.2028, 0.5413, 0.3606], ["O", 0.131, 0.2149, 0.0563], ["O", 0.113, 0.7302, 0.3189], ["O", 0.6508, 0.2376, 0.4621], ["Si", 0.3896, 0.9362, 0.6219], ["O", 0.4506, 0.431, 0.8986], ["O", 0.0195, 0.7055, 0.8719], ["Si", 0.901, 0.8584, 0.5656], ["Si", 0.3598, 0.3393, 0.2436], ["O", 0.0605, 0.1172, 0.4014], ["O", 0.4544, 0.2507, 0.2373], ["O", 0.5558, 0.7085, 0.1766], ["O", 0.2866, 0.681, 0.2043], ["Si", 0.5564, 0.8144, 0.2629], ["Si", 0.7799, 0.5682, 0.7839], ["O", 0.3005, 0.3431, 0.123], ["O", 0.7446, 0.7416, 0.0647], ["O", 0.4412, 0.2259, 0.4492], ["O", 0.8686, 0.2928, 0.8995], ["O", 0.6123, 0.9183, 0.1932], ["Si", 0.8858, 0.1657, 0.8595], ["O", 0.2989, 0.066, 0.342], ["Si", 0.1943, 0.8922, 0.0592], ["O", 0.955, 0.3597, 0.6257], ["Si", 0.0644, 0.6908, 0.0011], ["O", 0.2575, 0.3221, 0.3438], ["O", 0.2252, 0.9299, 0.1895], ["Si", 0.8158, 0.3887, 0.9777], ["O", 0.6359, 0.1083, 0.0713], ["O", 0.8795, 0.8731, 0.9358], ["O", 0.8707, 0.0713, 0.3101], ["O", 0.3197, 0.4584, 0.5239], ["O", 0.5139, 0.4402, 0.1088], ["Si", 0.4838, 0.5166, 0.999], ["O", 0.7896, 0.7003, 0.8119], ["O", 0.6721, 0.9246, 0.963], ["Si", 0.8746, 0.2489, 0.6251], ["O", 0.6481, 0.6036, 0.5228], ["Si", 0.2294, 0.6709, 0.331], ["O", 0.8221, 0.94, 0.1334], ["O", 0.1064, 0.4289, 0.1055], ["O", 0.9847, 0.612, 0.0797], ["O", 0.3909, 0.2346, 0.8118], ["O", 0.884, 0.1975, 0.4986], ["O", 0.2641, 0.8777, 0.614], ["Si", 0.5728, 0.0466, 0.177], ["Si", 0.4756, 0.1375, 0.7687], ["Si", 0.9137, 0.4766, 0.5744], ["Si", 0.9015, 0.5431, 0.386], ["O", 0.6258, 0.784, 0.3742], ["Ge", 0.5637, 0.2408, 0.3424], ["O", 0.4688, 0.5698, 0.6471], ["O", 0.699, 0.3562, 0.0386], ["O", 0.2979, 0.8135, 0.0218], ["O", 0.3961, 0.4597, 0.3043], ["O", 0.749, 0.2821, 0.6536], ["O", 0.1829, 0.6322, 0.0013], ["Si", 0.9286, 0.0919, 0.4317], ["Si", 0.0744, 0.0969, 0.0237], ["O", 0.9932, 0.5552, 0.4903], ["O", 0.4265, 0.0098, 0.5092], ["Si", 0.6303, 0.2751, 0.5912], ["O", 0.9334, 0.8563, 0.6991], ["O", 0.6587, 0.539, 0.7409]]}, "run_times": ["r²SCAN and HSE06 on the channel's crystal in our DFT code (8 atoms): 279 s on 16 vCPUs (AMD EPYC).", "melt, quench and vibrations of the glass with PET-MAD, 6 runs (117 atoms): 914 to 1,904 s each on 4 vCPUs (AMD EPYC, Intel Xeon).", "r²SCAN relaxation of the glass in our DFT code, 6 runs (117 atoms): 102 to 720 s each on 16 vCPUs (AMD EPYC, Intel Xeon).", "levels of the glass in our DFT code, once with HSE06 and twice with dielectric-dependent PBE0, 6 runs (117 atoms): 226 to 558 s each on 16 vCPUs (AMD EPYC, Intel Xeon).", "melt and quench of the insulator on the channel with PET-MAD, 10 runs (259 atoms): 670 to 1,836 s each on 16 vCPUs (AMD EPYC, Intel Xeon).", "r²SCAN relaxation of the stack in our DFT code, 10 runs (259 atoms): 249 to 526 s each on 16 vCPUs (AMD EPYC, Intel Xeon)."]}